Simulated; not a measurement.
{"formula": "C40H32N2O4", "space_group": "P-1", "property": "effective masses", "method": {"name": "r²SCAN+rVV10 without spin–orbit coupling or phonons, as the bare bands' conductivity masses, averaged over each edge's carriers at 300 K", "program": "The DFT code and BoltzTraP2 26.3.1"}, "notes": ["A carrier's mass is the harmonic mean over directions.", "The distance to the next band is the least at one k-point, among the states within 0.1 eV of the edge.", "A density-of-states mass gives the effective density of states at 300 K, and can lie under the conductivity mass where a band isn't parabolic.", "Coordinates of k are in the reciprocal axes of the conventional cell.", "The remaining notes are on the crystal's structure and ground state.", "In a crystal of molecules, the gap in r²SCAN+rVV10 was typically 35 to 45% narrower than by G₀W₀ in our tests."], "caution": "Some of these results are doubtful; see the notes after them.", "values": {"electron_mass_mₑ": 24, "electron_masses_by_direction_mₑ": {"at 18° from [110]": 15, "at 9° from the normal to the ab plane": 34, "at 19° from [1−10]": 36}, "electron_density_of_states_mass_mₑ": 11, "effective_density_of_conduction_states_at_300_K_per_cm3": 9.5e+20, "conduction_bottom_at": "near k = (0.45, 0.04, 0.23)", "distance_to_the_next_conduction_band_eV": 0.01, "hole_mass_mₑ": 4.6, "hole_masses_by_direction_mₑ": {"at 7° from [1−1−1]": 2.2, "at 16° from [1−11]": 6.3, "at 13° from [110]": 39}, "hole_density_of_states_mass_mₑ": 6.1, "effective_density_of_valence_states_at_300_K_per_cm3": 3.8e+20, "valence_top_at": "zone-boundary point k = (0, 0, 0.5)", "distance_to_the_next_valence_band_eV": 0.02}, "structure": {"cell": {"a": 7.435, "b": 7.573, "c": 13.365, "alpha": 89.36, "beta": 77.21, "gamma": 87.23}, "sites": [["C", "2i", -0.0001, 0.3678, 0.3766], ["C", "2i", 0.0377, 0.7336, 0.0506], ["C", "2i", 0.0932, 0.5707, 0.891], ["C", "2i", 0.0549, 0.199, 0.3374], ["C", "2i", 0.0815, 0.5537, 0.0948], ["C", "2i", 0.1266, 0.4991, 0.3661], ["C", "2i", 0.2547, 0.4755, 0.9239], ["C", "2i", 0.2377, 0.1628, 0.2877], ["C", "2i", 0.2496, 0.4702, 0.0239], ["C", "2i", 0.2778, 0.2209, 0.6551], ["C", "2i", 0.3093, 0.463, 0.3152], ["C", "2i", 0.305, 0.9753, 0.2507], ["C", "2i", 0.3577, 0.2563, 0.5532], ["C", "2i", 0.3643, 0.2956, 0.2761], ["C", "2i", 0.3506, 0.8669, 0.4218], ["C", "2i", 0.3833, 0.1419, 0.719], ["C", "2i", 0.3994, 0.9837, 0.1425], ["C", "2i", 0.4301, 0.8994, 0.3189], ["C", "2i", 0.4637, 0.9943, 0.0509], ["C", "2i", 0.4563, 0.789, 0.4852], ["H", "2i", 0.0425, 0.9053, 0.6539], ["H", "2i", 0.1282, 0.6066, 0.8101], ["H", "2i", 0.0847, 0.63, 0.3966], ["H", "2i", -0.0198, 0.149, 0.0831], ["H", "2i", 0.1422, 0.6036, 0.5838], ["H", "2i", 0.0948, 0.8765, 0.2045], ["H", "2i", 0.1068, 0.5763, 0.1707], ["H", "2i", 0.1327, 0.2533, 0.6852], ["H", "2i", 0.2057, 0.9027, 0.4517], ["H", "2i", 0.2756, 0.316, 0.503], ["H", "2i", 0.3654, 0.4136, 0.8666], ["H", "2i", 0.3196, 0.115, 0.7984], ["H", "2i", 0.3569, 0.4046, 0.0559], ["H", "2i", 0.4078, 0.5659, 0.3069], ["H", "2i", 0.3955, 0.7664, 0.5656], ["H", "2i", 0.5067, 0.266, 0.2367], ["O", "2i", -0.003, 0.8689, 0.1042], ["O", "2i", 0.1564, 0.8611, 0.2626], ["N", "2i", 0.05, 0.7344, 0.9494]], "relaxed_in": "r²SCAN+rVV10", "starting_structure": "a measured one from the Crystallography Open Database"}, "ground_state": {"method": "r²SCAN+rVV10", "program": "dft", "energy_above_hull_meV_per_atom": 249, "magnetic_order": "none"}, "notes_on_the_results": {"notes": ["HSE06 puts the conduction bottom at Γ, so the electrons' masses may differ from these.", "The remaining notes are on the crystal's structure and ground state.", "Its volume ends 7% smaller than in the measured structure from which it began. The calculation leaves out thermal and zero-point expansion."], "on_the_method": {"known_error": "We have no test on crystals of molecules or on bands as narrow as its electrons' and holes', whose masses depend strongly on the functional, and whose real carriers often hop as small polarons."}}, "run_times": {"this_property": ["r²SCAN+rVV10 single point with band energies, 6 runs (78 atoms, 12 k-points): from 6 s (bands at 1 k-point) to 65 s (bands at 320 k-points) on 16 vCPUs, summing to 4.2 min.", "BoltzTraP2, band interpolation and Boltzmann transport (78 atoms, 12 bands, 552 irreducible k-points): 7 s on 4 vCPUs (Intel Xeon).", "Together these used 67 vCPU-minutes."]}}